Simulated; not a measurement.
{"formula": "C4H9ClN2", "space_group": "C2/c", "property": "electric field gradients and quadrupole couplings", "method": {"name": "r²SCAN+rVV10", "program": "dft", "known_error": "In our tests on 74 crystals, 83 quadrupole couplings of various elements lay typically 10% from the measured ones, and within 25% four times in five, though small ones can be far off."}, "notes": ["The gradients are for atoms at rest. Vzz is the tensor's principal value of largest size. A coupling is the size of eQVzz/h, for the isotope's tabulated quadrupole moment Q (Stone, IAEA, INDC(NDS)-0833, 2021). A site's number counts its element's sites in the structure's order.", "Our tests had no ²H, and no ¹⁴N in a molecule. Where water or a CH₃, NH₃ or NH₄ group turns, a measured coupling is an average, and can be far smaller.", "The remaining notes are on the crystal's structure and ground state.", "In a crystal of molecules, the gap in r²SCAN+rVV10 was typically 35 to 45% narrower than by G₀W₀ in our tests."], "values": {"sites": {"C1": {"Vzz_1e21_V_per_m2": 2.01, "asymmetry": 0.31}, "C2": {"Vzz_1e21_V_per_m2": 2.11, "asymmetry": 0.46}, "C3": {"Vzz_1e21_V_per_m2": 1.98, "asymmetry": 0.15}, "C4": {"Vzz_1e21_V_per_m2": 3.86, "asymmetry": 0.49}, "H1": {"Vzz_1e21_V_per_m2": 2.93, "asymmetry": 0.05, "isotope": "2H", "quadrupole_coupling_size_MHz": 0.202, "highest_NQR_line_MHz": 0.154}, "H2": {"Vzz_1e21_V_per_m2": 2.73, "asymmetry": 0.12, "isotope": "2H", "quadrupole_coupling_size_MHz": 0.189, "highest_NQR_line_MHz": 0.147}, "H3": {"Vzz_1e21_V_per_m2": 3.25, "asymmetry": 0.15, "isotope": "2H", "quadrupole_coupling_size_MHz": 0.224, "highest_NQR_line_MHz": 0.177}, "H4": {"Vzz_1e21_V_per_m2": 3.09, "asymmetry": 0.17, "isotope": "2H", "quadrupole_coupling_size_MHz": 0.213, "highest_NQR_line_MHz": 0.169}, "H5": {"Vzz_1e21_V_per_m2": 2.92, "asymmetry": 0.05, "isotope": "2H", "quadrupole_coupling_size_MHz": 0.202, "highest_NQR_line_MHz": 0.154}, "H6": {"Vzz_1e21_V_per_m2": 3.09, "asymmetry": 0.18, "isotope": "2H", "quadrupole_coupling_size_MHz": 0.213, "highest_NQR_line_MHz": 0.17}, "H7": {"Vzz_1e21_V_per_m2": 2.85, "asymmetry": 0.06, "isotope": "2H", "quadrupole_coupling_size_MHz": 0.197, "highest_NQR_line_MHz": 0.15}, "H8": {"Vzz_1e21_V_per_m2": 2.82, "asymmetry": 0.08, "isotope": "2H", "quadrupole_coupling_size_MHz": 0.195, "highest_NQR_line_MHz": 0.15}, "H9": {"Vzz_1e21_V_per_m2": 3.14, "asymmetry": 0.15, "isotope": "2H", "quadrupole_coupling_size_MHz": 0.217, "highest_NQR_line_MHz": 0.171}, "N1": {"Vzz_1e21_V_per_m2": -6.45, "asymmetry": 0.39, "isotope": "14N", "quadrupole_coupling_size_MHz": 3.19, "highest_NQR_line_MHz": 2.7}, "N2": {"Vzz_1e21_V_per_m2": -5.81, "asymmetry": 0.48, "isotope": "14N", "quadrupole_coupling_size_MHz": 2.87, "highest_NQR_line_MHz": 2.5}, "Cl": {"Vzz_1e21_V_per_m2": -1.28, "asymmetry": 0.48, "Vzz_axis": "at 75° to the line to its nearest atom, an H", "isotope": "35Cl", "quadrupole_coupling_size_MHz": 2.52, "highest_NQR_line_MHz": 1.31}}}, "structure": {"cell": {"a": 11.5, "b": 10.603, "c": 10.693, "beta": 117.63}, "sites": [["C", "8f", 0.1087, 0.0007, 0.4352], ["C", "8f", 0.1356, 0.1245, 0.5149], ["C", "8f", 0.1856, 0.0998, 0.4087], ["C", "8f", 0.224, 0.1257, 0.667], ["H", "8f", 0.0081, 0.0155, 0.8574], ["H", "8f", 0.0541, 0.1892, 0.4841], ["H", "8f", 0.1113, 0.4437, 0.1693], ["H", "8f", 0.1073, 0.2501, 0.7012], ["H", "8f", 0.1383, 0.1542, 0.3121], ["H", "8f", 0.1426, 0.5026, 0.3346], ["H", "8f", 0.1604, 0.0821, 0.9939], ["H", "8f", 0.2099, 0.4149, 0.5516], ["H", "8f", 0.248, 0.1977, 0.8534], ["N", "8f", 0.1676, 0.4427, 0.2761], ["N", "8f", 0.1907, 0.1968, 0.7465], ["Cl", "8f", 0.0737, 0.3566, 0.9448]], "relaxed_in": "r²SCAN+rVV10", "starting_structure": "a measured one from the Crystallography Open Database"}, "ground_state": {"method": "r²SCAN+rVV10", "program": "dft", "energy_above_hull_meV_per_atom": 134, "magnetic_order": "none"}, "notes_on_the_results": {"notes": ["By Löwdin's projections, Cl's p orbital along the axis of Vzz holds 1.93 electrons, and the two across it 1.89 each on average. These counts move charge from anions to cations, so they compare only between sites with like neighbours, and to about 0.03 electron. In our tests an imbalance of under 0.2 electron followed the gradient poorly."]}, "run_times": {"this_property": ["r²SCAN+rVV10 single point with electric field gradients (64 atoms, 72 k-points): 21 s on 16 vCPUs (AMD EPYC).", "r²SCAN+rVV10 single point (64 atoms, 72 k-points): 19 s on 16 vCPUs (AMD EPYC).", "Together these used 11 vCPU-minutes."]}}